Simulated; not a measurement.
{"formula": "Zr2Fe2GeSiC", "space_group": "Cm", "property": "band gap", "method": {"name": "HSE06, without phonons or spin–orbit coupling", "program": "dft", "known_error": "In our tests HSE06 closed several narrow gaps, of up to 0.3 eV, and an optical one of 0.75 eV. A zero can also be false where the real crystal has a lower symmetry."}, "notes": ["The remaining notes are on the crystal's structure and ground state.", "r²SCAN puts the magnetic metals Cr, Fe and Co too low in energy beside many of their compounds, so one that has been made can seem unstable, most of all where that element is among its competing phases.", "r²SCAN can give a metal moments that are too large, or that the real one lacks, and can choose the wrong order."], "values": {"band_gap_eV": 0.0}, "structure": {"cell": {"a": 10.226, "b": 3.608, "c": 6.588, "beta": 124.24}, "sites": [["Zr", "2a", 0, 0, 0], ["Zr", "2a", 0.1288, 0, 0.5736], ["Fe", "2a", 0.3554, 0, 0.1907], ["Fe", "2a", 0.7672, 0, 0.3627], ["Ge", "2a", 0.4239, 0, 0.6225], ["Si", "2a", 0.7074, 0, 0.9509], ["C", "2a", 0.5632, 0, 0.2849]], "relaxed_in": "r²SCAN", "starting_structure": "a calculated one from the Open Quantum Materials Database"}, "ground_state": {"method": "r²SCAN", "program": "dft", "energy_above_hull_meV_per_atom": 65, "band_gap_eV": 0.0, "magnetic_order": "antiferromagnetic"}, "notes_on_the_results": {"notes": ["The valence and conduction bands overlap, by at least 0.42 eV."]}, "run_times": {"this_property": ["HSE06 single point with band energies (14 atoms, 80 k-points, bands at 13 k-points, spin-polarised): 85 s on 16 vCPUs (AMD EPYC).", "HSE06 single point (14 atoms, 80 k-points, spin-polarised): 40 s on 16 vCPUs (AMD EPYC).", "Together these used 33 vCPU-minutes."]}}